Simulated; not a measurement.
{"formula": "La2Y3Ir2", "space_group": "C2/m", "property": "Bader charges", "method": {"name": "r²SCAN, with Bader's analysis of the density", "program": "our DFT code", "known_error": "In our tests on over 100 crystals, our DFT code's and VASP's mean charges of an element differed by 0.01 e in the median, and by about 0.3 e at most, in perchlorates, where our DFT code's match a calculation with all the electrons."}, "notes": ["Sites are numbered by element in the order of the structure's list, and are given only where an element's atoms differ by 0.05 e or more.", "A Bader charge is not an oxidation state: in a salt it's usually smaller, and in an alloy it also counts how the atoms share the space.", "Our own script averages the atoms' charges, and gives any maximum of the density on a bond between two like atoms of a non-metal or metalloid to those atoms.", "Electrons between the atoms, as in an electride, count as an atom's unless the density has a maximum there.", "The values leave out spin–orbit coupling."], "caution": "The crystal's structure or ground state is in some doubt; see the notes after the results.", "structure": {"cell": {"a": 12.535, "b": 3.842, "c": 9.253, "beta": 116.53}, "sites": [["La", "4i", 0.3273, 0, 0.1979], ["Y", "2a", 0, 0, 0], ["Y", "4i", 0.1205, 0, 0.4219], ["Ir", "4i", 0.3223, 0, 0.7557]], "relaxed_in": "r²SCAN", "starting_structure": "a calculated one from the Alexandria database"}, "values": {"mean_charges_e": {"La": 0.81, "Y": 1.17, "Ir": -2.56}, "charges_of_unlike_sites_e": {"Y1": 1.21, "Y2": 1.14}, "mean_basin_volumes_Å3": {"La": 29.8, "Y": 22.4, "Ir": 36.2}}, "ground_state": {"method": "r²SCAN", "program": "our DFT code", "energy_above_hull_meV_per_atom": 29, "magnetic_order": "ferromagnetic", "kind_of_order_is_decided_in_this_method": false}, "notes_on_the_results": {"notes": ["The remaining notes are on the crystal's structure and ground state.", "The magnetic order is undecided, since a rougher run with opposed spins, which are slight within the atomic spheres, ended near or below parallel spins and wasn't followed up. DFT often gives a metal weak moments that the real one lacks, so this one's may not be real.", "The moments vanish in a run with spin–orbit coupling, so the magnetic order that is given may exist only without it."]}, "run_times": {"this_property": ["Our DFT code, r²SCAN single point with Bader charges (7 atoms, 432 k-points, spin-polarised): 64 s on 16 vCPUs (AMD EPYC)."]}}